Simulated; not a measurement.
{"film": "amorphous In–Zn oxide (In:Zn = 1:2)", "defect": "an oxygen vacancy", "method": "Plane-wave PAW DFT in VASP 6.6.1, with the potentials In_d, Ga_d_GW, Zn, O and H, at 450 eV, in a periodic amorphous cell of about 72 metal atoms, made self-consistent at the one k-point (¼, ¼, ¼). Each run begins with a rough one in PBEsol, which in a charged cell gives a BRMIX warning, as it starts from neutral atoms. Every run is a single point at a structure that r²SCAN relaxed in our DFT code, in a cell that a learned potential had quenched. A defect's structure is a minimum from a search about one site. It needn't be the lowest there, nor its charge the stable one. The cell has one defect for about 100 O, and a uniform background cancels any charge. Its O are matched to the perfect film's by the least movement, which also names any vacant site, and a distance from the defect is from the nearest of that site and its H. r²SCAN and LAK are meta-GGAs, and HSE06 is a screened hybrid. A shift is a core electron's binding energy, as XPS sees it, less its element's mean in the perfect cell. An initial-state shift has no hole, and is that of the depth of r²SCAN's 1s level, for the metals too. A shift with the hole comes from the cost in total energy of taking an electron from one atom's O 1s, In 3d, Ga 2p or Zn 2p shell and out of the cell, while the valence electrons relax, without spin, and the atoms and the other core electrons are held. That cost less the 1s level's depth is set against its mean over eight O, or two atoms of that metal, drawn at random from the perfect cell, and the difference is added to the initial-state shift. A defect's cell is aligned with the perfect one on the levels of the half of the atoms that lie furthest from the defect. The atoms described are any hydroxyl's O, the nearest metal to any H on metal and, where electrons are trapped, the nearby metal or pair of metals whose spheres gain most s electrons in r²SCAN. Beside an H, those must also match the metals that hold the electrons in our DFT code. If that leaves no O or no metal, the most changed one is added, which is that within 4 Å whose 1s level the defect moves most, up or down. In, Ga and Zn count as bonded to O within 2.65, 2.35 and 2.5 Å, and to H within 2.45, 2.2 and 2.25, and H to O within 1.3.", "film's_making": "The film is modelled by 7 cubic, periodic and stoichiometric cells of 156 atoms, with no surface and no hydrogen of their own. A learned potential cooled each from a melt, at 10 K/ps from 1,900 to 700 K, at no pressure. 1 more of this film's cells was dropped for beginning to crystallise. r²SCAN relaxed the cells to zero pressure, though a cube keeps a shear stress of about 1 GPa, and aged them: it put a vacancy (neutral, and +2) or a proton at each O, or a hydride beside each metal atom, relaxed, undid that and relaxed again, and kept any form that was over 0.04 eV lower with no O–O or metal–metal bond. A wider search can still find lower ones. A sputtered or ALD film isn't made so, and its structure may differ.", "known_errors": "An initial-state shift can have the wrong sign beside a defect: in our first 450 or so defects, r²SCAN's hole added 0.4 to 1.0 eV at a hydroxyl, and took 0.3 to 1.0 eV from a metal with trapped electrons, 0.2 ± 0.1 from a hydride's metal and 0.1 ± 0.2 from an O beside a vacancy. Beside a charged defect that was alone, with no free carriers, the shifts would be roughly 0.2 eV higher for each positive charge and lower for each negative one, which can be 100% of them, and that isn't added. The few drawn atoms leave the zero of the shifts with a hole unsure by about 0.04 eV, or 8% of a shift of 0.5 eV. In five defects' cells, a cutoff of 600 eV or four k-points moved r²SCAN's shifts by at most 0.01 eV, or 2% of their mean size. Between gases, such shifts were within about 5% of those of PySCF with all electrons, though each metal had only two or three gases. No larger cell was tried, and no second code has repeated a film.", "lab_check": "Against hydroxyls' measured O 1s shifts in eight crystalline hydroxides and oxyhydroxides, r²SCAN's were 14% (0.16 eV) off on average, mostly too small, which passes our bar of 25%. LAK's and HSE06's were 12% off. In amorphous InGaZnO₄, ZnGa₂O₄ and ZnAl₂O₄, seven separations of O 1s from a metal's line, less the same in that metal's own oxide, were 92% (0.23 eV) off in r²SCAN, which misses that bar, though the sources themselves scatter by 0.1 to 0.3 eV. The shifts of metal–metal bonds in GaSe and InSe had the right sign and were 33% too small, but are too few for a test. No shift at a vacancy or a hydride was checked.", "series": "XPS shifts: oxygen vacancies in amorphous In–Zn oxide (In:Zn = 1:2)", "cell": {"name": "cell 2, site 94", "atoms_with_no_defect": "In24 Zn48 O84", "side_Å": 12.53, "film's_density_g/cm³": 6.17}, "charge": "+2", "metals_about_the_vacant_site_in_the_perfect_film": "InZn3", "atoms_within_4_Å_of_the_defect_or_described_below,_by_their_numbers_in_this_cell,_xyz_in_Å": "the vacant site: 0.00 0.00 0.00; Zn 34: 0.96 0.85 -1.52; O 107: -0.35 -0.52 2.10; Zn 26: -0.26 1.65 1.48; O 73: 0.39 2.28 -0.34; In 23: -2.08 -0.64 0.95; Zn 28: 1.43 -2.08 -1.02; O 86: 2.42 -0.39 -1.19; O 115: -1.36 1.07 -2.30; O 98: -2.24 1.56 1.28; O 111: 1.96 -2.16 0.83; O 108: -1.80 -2.49 -0.05; Zn 67: 3.16 -0.46 0.85; In 11: 1.22 -1.97 2.83; O 135: -3.62 -0.47 -0.49; O 84: 0.91 2.27 2.80; O 145: 1.13 1.01 -3.40; In 1: -1.26 3.06 -1.71; O 130: 0.41 -2.88 -2.40; Zn 30: -3.18 0.53 -2.19; Zn 29: -1.27 -2.16 -3.04", "about_this_form": ["The film doesn't go back once this defect is undone, so its changes include a lasting rearrangement."], "atoms": [{"line": "O 1s of atom 86", "is": "the most changed O within 4 Å", "neighbours_(and_how_many_O_each_metal_has)": "Zn at 1.94 Å (4 O), Zn at 1.97 Å (3 O), Zn at 2.07 Å (4 O), Zn at 2.17 Å (5 O)", "from_the_defect_Å": 2.73, "in_the_perfect_film": "Zn at 1.96 Å (4 O), Zn at 2.03 Å (4 O), Zn at 2.05 Å (4 O), Zn at 2.24 Å (5 O)", "moved_from_there_Å": 0.75, "initial-state_shift_in_r²SCAN_eV": 0.28, "of_which_the_change_from_the_perfect_film_eV": 0.44, "shift_with_the_hole_eV": {"r²SCAN": 0.12, "LAK": 0.1, "HSE06": 0.11}}, {"line": "Zn 2p of atom 28", "is": "the most changed metal within 4 Å", "neighbours": "O at 1.89, 1.93 and 1.97 Å; nearest metal Zn at 2.81 Å", "from_the_defect_Å": 2.72, "in_the_perfect_film": "O at 1.96, 2.01, 2.01 and 2.03 Å; nearest metal Zn at 2.71 Å", "moved_from_there_Å": 0.79, "initial-state_shift_in_r²SCAN_eV": 0.84, "of_which_the_change_from_the_perfect_film_eV": 0.8, "shift_with_the_hole_eV": {"r²SCAN": 0.74, "LAK": 0.73, "HSE06": 0.77}}], "other_atoms_within_4_Å": {"columns": "the atom (and its neighbours), its distance from the defect in Å, its initial-state shift in r²SCAN, and the change in that from the perfect film, in eV", "rows": ["Zn 34 (4 O) 1.99 0.59 0.46", "O 107 (In3Zn, was In4) 2.19 0.09 -0.06", "Zn 26 (4 O) 2.23 0.12 0.21", "O 73 (InZn3) 2.33 0.42 0.35", "In 23 (5 O, was 6 O) 2.38 0.19 0.10", "O 115 (InZn3) 2.88 0.05 0.03", "O 98 (InZn3) 3.02 0.16 0.17", "O 111 (InZn3) 3.03 0.05 0.00", "O 108 (In3, was In3Zn) 3.07 0.25 0.13", "Zn 67 (5 O, was 4 O) 3.31 -0.32 -0.17", "In 11 (6 O) 3.66 -0.28 -0.28", "O 135 (In2Zn2) 3.68 -0.04 -0.01", "O 84 (In2Zn2) 3.72 -0.39 -0.11", "O 145 (InZn3) 3.72 -0.18 0.20", "In 1 (5 O) 3.73 0.14 -0.05", "O 130 (Zn4) 3.77 0.63 0.20", "Zn 30 (4 O) 3.90 -0.09 0.12", "Zn 29 (3 O) 3.94 0.69 -0.09"]}, "initial-state_shifts_in_r²SCAN_of_the_cell's_83_O": {"mean_change_from_the_perfect_film_of_the_11_within_4_Å_eV": 0.12, "greatest_eV": {"here": 0.64, "at_the_same_sites_in_the_perfect_film": 0.76}, "number_over_+0.8_eV": {"here": 0, "at_the_same_sites_in_the_perfect_film": 0}}, "rough_addition_to_the_shifts_beside_the_defect_if_it_were_alone,_with_no_background_or_free_carriers,_as_a_point_charge_in_the_film's_calculated_static_permittivity_eV": 0.38, "mean_seconds_for_one_hole_on_16_vCPUs,_with_the_last_two_starting_from_r²SCAN's_orbitals": {"the start in PBEsol": 247, "r²SCAN": 517, "LAK": 462, "HSE06": 2286}, "run_times": ["r²SCAN ground state, with core levels and field gradients, in VASP, 2 runs (155 to 156 atoms): 492 to 508 s each on 16 vCPUs (AMD EPYC).", "single points with a core hole in r²SCAN, then LAK, then HSE06, in VASP, 2 runs (155 atoms): 2,840 to 4,186 s each on 16 vCPUs (AMD EPYC, Intel Xeon).", "LAK ground state, with core levels and field gradients, in VASP (155 atoms): 658 s on 16 vCPUs (Intel Xeon).", "HSE06 ground state, with core levels and field gradients, in VASP (155 atoms): 1,968 s on 16 vCPUs (Intel Xeon)."]}